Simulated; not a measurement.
{"formula": "Ni(OH)F", "space_group": "R3m", "property": "relaxed structure and formation energy", "method": {"name": "r²SCAN+U+rVV10 (U = 2.4 eV on Ni)", "program": "dft", "known_error": "On oxides and halides with a U in our tests, it missed measured formation enthalpies by 0.03 eV per atom and volumes by 2% on average. Its competing phases and elements may have used any of our builds. Put on one zero, their energies agreed within 0.13 meV per atom in nine of ten, but about one magnetic run in fifty ended in another state."}, "notes": ["A learned potential took the relaxation's first steps, and DFT finished it. No distortion of lower symmetry was looked for, except any that an order of spins or orbitals brings, so the crystal may be unstable against one.", "The hull is built from a list of measured and predicted phases of these elements, in the same method. Most of those were relaxed by a learned potential and then loosely by DFT, which in a few left the potential's cell as it was.", "The energies of the metals with a U, and of O₂, F₂ and Cl₂, each have a shift that is fitted to measured formation enthalpies.", "In our tests on fluorides of Cr and Co, the method favoured the metal's higher valence by about 0.2 eV per metal atom, which bears on the energy above the hull.", "The formation energy leaves out zero-point energy, which matters with so much hydrogen.", "The formation energy is relative to Ni's fitted energy, O₂'s fitted energy, H₂ molecules and F₂'s fitted energy.", "Its gap is called direct or indirect in the zone of the magnetic cell, which is twice as large as the crystal's primitive cell and folds its bands.", "In our tests on oxides of divalent Mn or Ni, the gap in r²SCAN with a U was mostly too narrow, by up to 1.8 eV.", "r²SCAN+U+rVV10 can choose the wrong magnetic order, or give one to a crystal that really has none."], "caution": "Some of these results are doubtful; see the notes after them.", "structure": {"cell": {"a": 3.069, "c": 14.166}, "sites": [["Ni", "3a", 0, 0, 0], ["O", "3a", 0, 0, 0.3979], ["H", "3a", 0, 0, 0.4667], ["F", "3a", 0, 0, 0.5876]], "relaxed_in": "r²SCAN+U+rVV10 (U = 2.4 eV on Ni)", "before_relaxation": {"source": "a calculated one from the Alexandria database", "space_group": "R3m", "cell": {"a": 3.117, "c": 14.201}, "sites": [["Ni", "3a", 0, 0, 0], ["O", "3a", 0, 0, 0.397], ["H", "3a", 0, 0, 0.4665], ["F", "3a", 0, 0, 0.5865]]}}, "values": {"formation_energy_eV_per_atom": -1.614, "energy_above_hull_meV_per_atom": 17, "band_gap_eV": 4.01, "gap_is_direct": true, "least_direct_gap_eV": 4.01, "density_g_per_cm3": 4.08, "volume_Å3_per_atom": 9.63, "magnetic_order": "antiferromagnetic", "kind_of_order_is_decided_in_this_method": false, "net_moment_μB_per_formula_unit": 0.0, "dimensions_of_bonding": 2, "is_polar": true, "nearest_neighbours_Å": {"O–H": 0.97, "H–F": 1.71, "Ni–O": 1.99}, "neighbours": {"Ni": "3 O at 1.99 Å and 3 F at 2.10 Å [NiO₃F₃ octahedron, angles 83 to 101°]", "O": "1 H at 0.97 Å and 3 Ni at 1.99 Å", "H": "1 O at 0.97 Å, facing 1 F at 1.71 Å (O–H···F 180°)", "F": "1 H at 1.71 Å (bonded to another atom) and 3 Ni at 2.10 Å"}, "shortest_distances_of_other_pairs_Å": {"Ni–Ni": 3.07}, "lowest_mixture_of_other_formulas": [{"formula": "Ni3(OH)2F4", "space_group": "P2_1/c", "share_of_atoms": 0.688, "formation_energy_eV_per_atom": -1.812, "structure_is_by_analogy": true}, {"formula": "Ni(OH)2", "space_group": "Cm", "share_of_atoms": 0.312, "formation_energy_eV_per_atom": -1.16, "structure_is_from": "OQMD"}], "energy_above_that_mixture_meV_per_atom": -6}, "notes_on_the_results": {"notes": ["Through its 3 O and 3 F, Ni shares edges with 6 Ni.", "The strongest bonds, judged by their lengths, form layers, and the shortest contact between those is H–F at 1.71 Å. Between atoms other than H it is O–F at 2.69 Å.", "The crystal lies 17 meV per atom above another structure of this formula, one from our own calculations in space group Pmn2_1. That structure has a formation energy of −1.631 eV per atom and 8.5 Å³ per atom, and is listed with 8 atoms in its primitive cell. On its own mesh of k-points, that structure's gap is 4.1 eV in r²SCAN+U+rVV10 (a full calculation may find another magnetic order, and a gap that differs by about 1 eV).", "The relaxed crystal is itself among the listed phases, one from Alexandria.", "The magnetic order is undecided, since the lowest states are too close to rank with confidence.", "The gap depends on the order: in r²SCAN+U+rVV10 and on the same k-points, another state, with a net moment of 2.0 μB per formula unit, has a gap that is 0.16 eV narrower.", "Occupations of the d shells' natural orbitals, out of 1 for each spin, with U = 2.4 eV on Ni: Ni, majority 1.00 × 5 and minority 1.00 × 3, 0.13 × 2."]}, "run_times": {"relaxation_and_ground_state": ["The learned potential PET-OMat, first guess at the structure, which DFT may not use (4 atoms): 7 s on 4 vCPUs (AMD EPYC).", "r²SCAN+U+rVV10 single point, 13 runs: from 3 s (4 atoms, 196 k-points, spin-polarised, light settings) to 12 s (16 atoms, 64 k-points, spin-polarised, light settings) on 4 vCPUs (AMD EPYC), summing to 93 s.", "r²SCAN+U+rVV10 relaxation (4 atoms, 256 k-points, spin-polarised, 6 steps): 10 s on 4 vCPUs (AMD EPYC).", "r²SCAN+U+rVV10 relaxation, 3 runs (spin-polarised): from 7 s (4 atoms, 1,350 k-points, 2 steps) to 11 s (8 atoms, 675 k-points, 4 steps) on 16 vCPUs (AMD EPYC), summing to 26 s.", "r²SCAN+U+rVV10 single point with band energies (8 atoms, 675 k-points, bands at 89 k-points, spin-polarised): 11 s on 16 vCPUs (AMD EPYC).", "r²SCAN+U+rVV10 single point with band energies (8 atoms, 675 k-points, bands at 6 k-points, spin-polarised): 9 s on 4 vCPUs (AMD EPYC).", "Together these used 18 vCPU-minutes."]}}